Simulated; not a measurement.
{"formula": "CsTmCdTe3", "space_group": "Cmcm", "property": "relaxed structure and ground state", "method": {"name": "B3LYP", "program": "our DFT code", "in_general": "The crystal is relaxed with density functional theory in our DFT code, a plane-wave PAW code, using B3LYP, a hybrid functional that was fitted to molecules, with a fifth of exact exchange, with spin. DFT starts from a learned potential's guess (PET-MAD or PET-OMat) where that lies near the starting structure, and from the starting structure too where the guess goes far. A few collinear magnetic orders are tried wherever a moment survives, and the relaxation keeps the starting symmetry unless such an order lowers it. All this is at 0 K, for perfectly ordered crystals, without zero-point energy, spin–orbit coupling, a Hubbard U or long-range dispersion forces. Here r²SCAN relaxes each crystal first and searches its magnetic orders. B3LYP then relaxes it again on a coarser k-mesh, and its energy is corrected to the usual mesh by the change that r²SCAN shows between the two. In HSE06, where we tested it, that leaves an error of about 2 meV per atom in an insulator, and up to 20 in a metal. Where both functionals give a crystal no moments and a gap of over 0.15 eV, and r²SCAN shows that the coarser mesh displaces its structure, that is corrected in the same way.", "caveats": ["Tm's empty 4f level may really lie below the conduction band, and narrow the gap.", "Holding 4f in the core can leave false steps in formation energy against La and Lu, which keep it in the valence. We haven't measured them in B3LYP. A frozen 4f shell overstates the lanthanides' contraction. In our r²SCAN tests against measured cells, insulators' volumes were typically 2% too large with Pr or Nd and 1 to 2% too small with Dy to Tm, against 0.5% too large with Y, La or Lu.", "Spin–orbit coupling, which is left out, may narrow this gap. In our tests on 257 tellurides, pooled over methods from PBE and r²SCAN to hybrids and G₀W₀, it took 0.2 eV off the gap in the median, and up to 0.6.", "Our PAW files hold the 4f electrons of Tm in the core, as those of a trivalent ion, so its 4f moments and levels are left out unless a method treats that shell by name."]}, "notes": ["Tm is calculated as trivalent, with its 4f electrons held in the core, so their moment and levels are left out. Its PAW file is pslibrary's, regenerated by Quantum ESPRESSO 7.5's atomic code with an added f projector that was set by agreement with VASP."], "structure": {"cell": {"a": 4.587, "b": 17.664, "c": 12.049}, "sites": [["Cs", "4c", 0, 0.252, 0.25], ["Tm", "4a", 0, 0, 0], ["Cd", "4c", 0, 0.5382, 0.25], ["Te", "4c", 0, 0.9383, 0.25], ["Te", "8f", 0, 0.384, 0.5463]], "relaxed_in": "B3LYP", "starting_structure": "a measured one from the Crystallography Open Database", "before_relaxation": {"space_group": "Cmcm", "cell": {"a": 4.457, "b": 16.824, "c": 11.696}, "sites": [["Cs", "4c", 0, 0.2519, 0.25], ["Tm", "4a", 0, 0, 0], ["Cd", "4c", 0, 0.5409, 0.25], ["Te", "4c", 0, 0.9363, 0.25], ["Te", "8f", 0, 0.3774, 0.5439]]}}, "values": {"volume_Å3_per_atom": 40.68, "density_g_per_cm3": 5.42, "formation_energy_eV_per_atom": -1.291, "band_gap_eV": 2.74, "least_direct_gap_eV": 2.74, "magnetic_order_without_4f_moments": "none"}, "measured": ["Measured at an unlisted temperature: a = 4.457 Å, b = 16.824 Å and c = 11.696 Å (Liu et al., Inorganic Chemistry, 2008; COD 4304180). The relaxed volume is 11.3% larger. In the measured cell, the relaxed fractional coordinates put every atom within 0.12 Å of its measured place."], "notes_on_the_results": {"notes": ["Relaxed CsTmCdTe₃: space group Cmcm, 12 atoms in the primitive cell, 40.68 Å³ per atom, 5.42 g/cm³", "Neighbours: Cs has 8 Te (2 at 4.01, 4 at 4.13 and 2 at 4.26 Å). Tm has 6 Te (4 at 3.13 and 2 at 3.20 Å) [TmTe₆ octahedron, angles 86 to 94°]. Cd has 4 Te (2 at 2.81 and 2 at 2.89 Å) [CdTe₄ tetrahedron, angles 105 to 121°]. Te1 has 2 Cd at 2.89 Å (105° apart), 2 Tm at 3.20 Å and 2 Cs at 4.01 Å. Te2 has 1 Cd at 2.81 Å, 2 Tm at 3.13 Å and 3 Cs (2 at 4.13 and 1 at 4.26 Å). The shortest Tm–Cd distance is 3.85 Å.", "Formation energy: −1.291 eV per atom, from bcc Cs (space group Im-3m), hcp Tm (space group P6_3/mmc, with weak ferrimagnetic 5d moments in B3LYP), hcp Cd (space group P6_3/mmc) and trigonal Te (space group P3_121).", "Holding 4f in the core can leave false steps in formation energy against La and Lu, which keep it in the valence. We haven't measured them in B3LYP. A frozen 4f shell overstates the lanthanides' contraction. In our r²SCAN tests against measured cells, insulators' volumes were typically 2% too large with Pr or Nd and 1 to 2% too small with Dy to Tm, against 0.5% too large with Y, La or Lu. Tm's empty 4f level may really lie below the conduction band, and narrow the gap.", "Magnetism: no moments. Tm's 4f moment is left out, since its 4f electrons are held in the core.", "r²SCAN had relaxed the crystal to 37.72 Å³ per atom.", "Band gap (B3LYP): 2.74 eV, direct, at Γ. Spin–orbit coupling, which is left out, may narrow this gap. In our tests on 257 tellurides, pooled over methods from PBE and r²SCAN to hybrids and G₀W₀, it took 0.2 eV off the gap in the median, and up to 0.6. On this structure r²SCAN's gap is 2.03 eV, and direct."]}, "run_times": {"this_calculation": ["Our DFT code, r²SCAN single point, 3 runs (12 atoms): from 8 s (20 k-points) to 23 s (24 k-points, spin-polarised) on 4 vCPUs, summing to 50 s.", "Our DFT code, r²SCAN relaxation, 2 runs (12 atoms): 16 s (120 k-points, 2 steps) and 30 s (24 k-points, 7 steps) on 4 vCPUs.", "Our DFT code, B3LYP relaxation (12 atoms, 20 k-points, 10 steps): 18 min on 16 vCPUs (Intel Xeon).", "Our DFT code, r²SCAN single point with band energies (12 atoms, 24 k-points, bands at 48 k-points): 16 s on 16 vCPUs (Intel Xeon).", "Our DFT code, r²SCAN single point with band energies (12 atoms, 24 k-points, bands at 4 k-points): 15 s on 4 vCPUs (AMD EPYC).", "Our DFT code, B3LYP single point with band energies (12 atoms, 24 k-points, bands at 1 k-point): 67 s on 32 vCPUs (AMD EPYC).", "Together these used 5.5 vCPU-hours."]}}